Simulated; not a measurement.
{"formula": "SrHfO3", "space_group": "I4/mcm", "property": "point defect", "of": {"defect": "Ce on Sr's site"}, "method": {"name": "HSE06 supercell at one k-point, with the atoms held where r²SCAN left them after a search in PBEsol, and corrected for its size", "program": "VASP 6.6.1, with our DFT code for the band gap and the permittivities, and pydefect 0.10.1 for the correction", "known_error": "Levels of a 4f shell weren't checked against measurement, but in r²SCAN Eu's lay 1.1 and 2.9 eV nearer the valence band, in two crystals, than an empirical model of spectra puts them."}, "notes": ["Charges from +2 to −4 were calculated, in a supercell of 60 atoms whose images lie 10.0 Å apart. There, at one mean-value k-point, away from Γ, VASP relaxed 30 defect structures with PBEsol, and then, with r²SCAN, the best at each charge that the defect held. A relaxation stops, often at its first step in the second functional, once it is predicted to gain under 4 meV more in the first or 8 meV in the second, and that gain is counted. One that runs out of steps may have up to 50 meV left. The size correction (after Kumagai and Oba) uses a static permittivity of 26 to 38 by axis.", "Where Ce has a partly filled d or f shell, its levels are less sure, since its structures and spins are r²SCAN's, and a hybrid too can misplace such a shell. Spin–orbit coupling is left out, though it is strong in the f shell of Ce.", "The remaining notes are on the crystal's structure and ground state.", "A real form can lie above another if it is made at high pressure or temperature. DFT can also misrank two forms, as r²SCAN puts rutile above anatase, and hcp Co above bcc.", "The gap in r²SCAN is typically 20 to 30% too narrow, by our tests.", "With spin–orbit coupling a gap in r²SCAN is usually too narrow, so it needn't be nearer the real one than the gap without."], "caution": "Some of these results are doubtful; see the notes after them.", "structure": {"cell": {"a": 5.742, "c": 8.295}, "sites": [["Sr", "4b", 0, 0.5, 0.25], ["Hf", "4c", 0, 0, 0], ["O", "4a", 0, 0, 0.25], ["O", "8h", 0.1958, 0.6958, 0]], "relaxed_in": "r²SCAN", "starting_structure": "a calculated one from the Materials Project"}, "values": {"host_band_gap_eV": 5.72, "stable_charges": [2, 1, 0], "further_charges_may_be_stable": true, "transition_levels": [{"charges": "+2/+1", "above_valence_band_eV": 1.7, "below_conduction_band_eV": 4.02}, {"charges": "+1/0", "above_valence_band_eV": null, "below_conduction_band_eV": null}]}, "ground_state": {"method": "r²SCAN", "program": "our DFT code", "energy_above_hull_meV_per_atom": 7, "magnetic_order": "none"}, "notes_on_the_results": {"notes": ["The perfect crystal gains by a distortion that a defect or a carrier set off in another calculation, so it is probably unstable at 0 K, and these numbers are for the undistorted form.", "VASP then ran HSE06 on four of the defect's structures and on the perfect cell, with the atoms held. Those are the states that were stable in r²SCAN or might become so, and the hybrid hasn't tested any other charge. The valence-band top is the perfect cell's highest level, moved by r²SCAN's step from its k-point to the true top, and the gap of 5.7 eV is HSE06's by our DFT code. These values leave out spin–orbit coupling, which narrows the ground state's gap by 0.12 eV.", "As the Fermi level rises through the gap, the defect's charge goes from +2 to +1, then 0. (+2/+1) lies 1.70 eV above the valence-band top and 4.02 eV below the conduction-band bottom. (+1/0) isn't settled: at a charge of 0, a further electron may well be held like the one before it, but this method can't show by how much. It isn't known whether the defect can turn negative.", "Counting from the valence-band top, the study from r²SCAN's energies, in the same gap, has (+2/+1) at 2.26 eV; (+1/0) at 5.28 eV.", "At a charge of +2, it has 6 O at 2.33 to 2.47 Å, where Sr had 8 O at 2.61 to 2.87 Å (of which 2 O are now 3.18 to 3.30 Å away). At a charge of +1, with one unpaired electron and 99% of the atoms' spin on one Ce, it has 8 O at 2.51 to 2.86 Å, where Sr had 8 O at 2.61 to 2.87 Å.", "These further numbers aren't settled. By HSE06's own states, at +2, +1, 0 and −1, (+1/0) lies 0.08 eV inside the conduction band.", "Places off the site weren't searched at a charge of +2, and so small an ion may lie lower at one. Only the nearest neighbours are listed, so longer bonds may be left out.", "HSE06 often makes so wide a gap too narrow, by a few tenths of an eV or, in the widest, by over 2 eV, so levels may lie further from one edge or both than is given, and one just inside the true gap may be missed.", "The remaining notes are on the crystal's structure and ground state.", "The crystal lies 7 meV per atom above another structure of this formula, one from the Materials Project in space group Pnma."]}, "run_times": {"this_property": ["Our DFT code, HSE06 single point with band energies (10 atoms, 75 k-points, bands at 2 k-points): 29 s on 16 vCPUs (AMD EPYC).", "Our DFT code, r²SCAN single point with band energies (10 atoms, 5×5×5 k-mesh, bands at 4 k-points): 9 s on 4 vCPUs (AMD EPYC).", "Our DFT code, r²SCAN DFPT Γ-point phonons, permittivity and Born charges with their ground state (10 atoms, 75 k-points, further k-points of its own for the field's response): 50 s on 4 vCPUs (Intel Xeon 6975P-C).", "pydefect, finite-size charge corrections, 33 runs: 2 to 4 s each on 4 vCPUs, summing to 76 s.", "Its runs, timed or not, include those on the perfect crystal, and the semilocal search for the defect's structures."]}}